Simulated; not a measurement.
{"formula": "WMo2Te6", "space_group": "P3m1", "property": "a calculation that gave no result", "of": {"calculation": "a switching path"}, "method": {"name": "a switching path, for the crystal as relaxed in r²SCAN+rVV10", "program": "The DFT code for the ground state"}, "notes": ["The remaining notes are on the crystal's structure and ground state.", "Without spin–orbit coupling, a narrow gap in r²SCAN+rVV10 of a compound of Sb, Te, Hg or Tl can be too wide as well as too narrow.", "With spin–orbit coupling a gap in r²SCAN+rVV10 is usually too narrow, so it needn't be nearer the real one than the gap without."], "structure": {"cell": {"a": 3.54, "c": 22.029}, "sites": [["W", "1a", 0, 0, 0], ["Mo", "1a", 0, 0, 0.3557], ["Mo", "1b", "1/3", "2/3", 0.6777], ["Te", "1a", 0, 0, 0.5962], ["Te", "1a", 0, 0, 0.7592], ["Te", "1b", "1/3", "2/3", 0.0816], ["Te", "1b", "1/3", "2/3", 0.2743], ["Te", "1b", "1/3", "2/3", 0.4372], ["Te", "1b", "1/3", "2/3", 0.9183]], "relaxed_in": "r²SCAN+rVV10", "starting_structure": "a calculated one from the Alexandria database"}, "ground_state": {"method": "r²SCAN+rVV10", "program": "dft", "energy_above_hull_meV_per_atom": 22, "magnetic_order": "none"}, "notes_on_the_results": {"notes": ["The polarisation would be the change from a reference, a non-polar structure halfway to the reversed crystal, and each one that DFT was given couldn't be relaxed, or changed too far as it relaxed."]}, "run_times": {"this_calculation": ["r²SCAN+rVV10 relaxation, 3 runs (9 atoms): from 22 s (392 k-points, 2 steps) to 31 s (198 k-points, 7 steps) on 16 vCPUs (AMD EPYC), summing to 81 s."]}}